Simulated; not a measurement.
{"reaction": "[B(OH)₄]⁻ + C₃H₄O₄ ⇌ [B(C₃H₂O₄)(OH)₂]⁻ + 2 H₂O", "what": "Exchange of hydroxide, oxide or water for C₃H₄O₄, to give B(III) with 1 × malonate, at a net charge of −1", "ligand": {"name": "malonate", "as_a_neutral_molecule": "C₃H₄O₄", "SMILES_without_its_movable_protons,_and_with_its_donors_numbered": "[O-:1]C(=[O:2])CC([O-:3])=[O:4]"}, "about": "An equilibrium in water at 25 °C and infinite dilution, of the sort that decides what wet etches, cleans and polishes dissolve and keep in solution. A complex here has one central atom, and is given in its lowest form found, with whatever number of bound waters that has. Ions and ligands are crossed to fill series, so many of these species would really precipitate, polymerise or react further, or form too slowly to be seen, and none of that is considered.", "series": ["Exchange of hydroxide, oxide or water for C₃H₄O₄, to give M(III) with 1 × malonate, at a net charge of −1", "Exchange of hydroxide, oxide or water for L, with a charge of 0, to give B(III) with 1 × L, at a net charge of −1", "Exchange of hydroxide, oxide or water for C₃H₄O₄, to give B(III) with n × malonate, at a net charge of −1", "Exchange of hydroxide, oxide or water for C₃H₄O₄, to give B(III) with 1 × malonate, at a net charge of q"], "method": {"solvent": "There are two models of the water, both inside a continuum. The fuller one gives each solute 12 explicit outer waters, beyond any that are bound to its centre. The other has no outer waters. The continuum has no hydrogen bonds, and hydrates small or highly charged ions too weakly, so without outer waters a reaction that neutralises charge is often too favourable by many powers of ten.", "structures": "The learned potential OrbMol-v2, with a cheap continuum and corrections from DFT, searched the number of bound waters, the donors, the protons' places, the shape and the conformation. The lowest forms were then relaxed in B3LYP-D4 by PySCF, in C-PCM water with SMD's radii, with def2-SVP on H to F, def2-TZVP on heavier atoms (less the main groups' f functions), and diffuse functions on N, chalcogens and halogens. They were ranked by their free energy in ωB97M-V, the main method, less 8 kJ/mol for each bound water, which is our estimate of its gain from outer waters. The lowest was given outer waters, as were any close second and any likely form with one or two more bound waters, which may last only among outer ones. The lowest of those was then taken, by that method and the potential's vibrations, or by DFT's own where those were in doubt. It's used in every method. The model with no outer waters uses the form from which that cluster was begun, which needn't be its own lowest. Except under its clusters, a species is described below as it is with no outer waters.", "outer_waters": "The learned potential searched about 250 arrangements of the outer waters on that form, and B3LYP-D4 relaxed the whole of the likeliest cluster in which the solute keeps its protons and ligands. Its vibrations are from one-sided differences of DFT's forces, less the potential's estimate of their anharmonic error. A solute X has the chemical potential of X(H₂O)₁₂, less that of (H₂O)₁₂ at a twelfth of the liquid's concentration. One minimum so stands for the liquid's many arrangements. Bound waters may come off as it relaxes, which leaves more than 12 outer ones, and those further ones are subtracted at water's own chemical potential. The solute's conformation isn't searched again among the waters, so it may keep an inner hydrogen bond that they would really open. A free ligand, or an ion with only water's ligands, usually has the mean of two or three independent searches. Any CCSD(T) value with outer waters is ωB97M-V's, plus what CCSD(T) changes in the reaction without them, in which each proton is for this counted as H₃O⁺ less H₂O. There is none if a species has another form among the waters.", "free_energies": "All methods share the terms for nuclear motion: a rigid rotor with B3LYP-D4's unscaled harmonic vibrations, from differences of its forces, with Grimme's free-rotor entropy for modes under about 100 cm⁻¹. Small imaginary wavenumbers, which waters' nearly free turns often give, count as real. The terms include the spin's multiplicity and the symmetry number, which for a complex and its clusters is that of its donors on the nearest ideal polyhedron, halved if it's chiral and its ligand isn't. A linear complex has the whole molecule's, if that is larger. Other forms, conformers and orbital degeneracy aren't counted. Solutes are at 1 mol/L, and water is the pure liquid.", "open_forms": "Where one of the free ligand's lowest forms was closed by a hydrogen bond from an acidic OH, its open conformers were searched too, and the lowest was also given outer waters, unless it lay far higher.", "energies": "Final energies are single points by PySCF, in the def2-TZVPD basis with density fitting, in SMD's continuum of water at 25 °C, with SMD18's radii for Br and I and at least 2 Å for each metal. Elements past Kr have def2's scalar-relativistic core potentials, and there is no other relativity, no spin–orbit coupling and no counterpoise correction. The second continuum is C-PCM, with 1.2 times the van der Waals radii (1.32 Å for H, and at least 2.4 Å for metals) and no surface tensions. The values in a vacuum are on the same structures. There most ions with two or more negative charges don't bind their last electrons, which only the basis holds in. CCSD(T) is a composite estimate of its basis limit in a vacuum, with ωB97M-V's solvation energy added: Hartree–Fock in quadruple zeta, MP2's correlation extrapolated from triple and quadruple zeta (both by PySCF), and Psi4's DLPNO-CCSD(T) less its local MP2 in triple zeta, with its normal cut-offs, but for a tight one on pairs and looser ones on triples. The bases are jun-cc-pV(n+d)Z for H, B to F and Al to Cl, cc-pwCVnZ for the d block, and aug-cc-pwCVnZ less its highest diffuse shell for the heavier p block, with core potentials from Cu on. The d block's outer cores and the heavier p block's d shells are correlated, and other cores are frozen. On 14 small reactions of ours, the local approximation was 0.014 eV (0.6% of their mean size) from canonical CCSD(T) on average, and at most 0.04 eV (3%), and bound every complex a little too weakly.", "water": "With outer waters, a water molecule's chemical potential is the step from (H₂O)₁₂ to (H₂O)₁₃, by the means of about 16 searches of each. Without them, it's that of one molecule in the continuum, at 55.34 mol/L.", "properties": "Charges, spins and Wiberg's bond orders are of ωB97M-V's orbitals in SMD, in intrinsic atomic orbitals that are built on the free atoms' Hartree–Fock orbitals. The frontier levels are that calculation's too, where the lowest empty one is often a diffuse state, and the dipole is about the centre of mass.", "tests": "Of 464 species that were searched again with twice the starts, 13 came out over 14 kJ/mol lower with outer waters, which is 2.5 powers of ten in a constant, and 13 as much higher. The largest fall was 25 kJ/mol. Of 925 searches of outer waters on ions that had several, 1 ended over 25 kJ/mol above their middle one, or the lower of two. Such a stray is left out, but wouldn't be noticed in a complex with a ligand, which nearly always has only one. In 189 reactions with no outer waters, ωB97M-V/def2-QZVPPD was 2.9 kJ/mol from the main method on average (4.2% of their free energies' mean size). In 189 reactions with no outer waters, ωB97M-V by Psi4 was 0.9 kJ/mol from the main method on average (1.3% of their free energies' mean size).", "runs": "The runs below include those on rival forms, whose warnings needn't apply to the forms that are used."}, "results": [{"model": "with 12 outer waters", "equation": "[B(OH)₄]⁻ + C₃H₄O₄ ⇌ [B(C₃H₂O₄)(OH)₂]⁻ + 2 H₂O", "known_error": "We found too few measured constants of this sort to check it. As a rough guide, this is the check of our binding constants. Against 553 binding constants that were measured, or follow from measured constants, ωB97M-V's values with 12 outer waters were 2.5 powers of ten off on average (50% of their mean size), with a mean error of +1.8.", "scatter": "Independent searches of one solute's outer waters scatter by about 6 kJ/mol, which here is a standard deviation of about 1.3 in the value.", "log₁₀ K of exchange": {"ωB97M-V": 7.6, "PBE0-D3(BJ)": 7.2, "r²SCAN-D4": 6.1, "CCSD(T)": 8.0}, "agreement": "The 4 methods agree in sign, and span 1.9, or 25% of ωB97M-V's value. They share the structures and the model of the water, whose errors aren't in that spread."}, {"model": "with no outer waters", "equation": "[B(OH)₄]⁻ + C₃H₄O₄ ⇌ [B(C₃H₂O₄)(OH)₂]⁻ + 2 H₂O", "known_error": "We found too few measured constants of this sort to check it. As a rough guide, this is the check of our binding constants. Against 553 binding constants that were measured, or follow from measured constants, ωB97M-V's values with no outer waters were 9.3 powers of ten off on average (185% of their mean size), with a mean error of +9.3.", "log₁₀ K of exchange": {"ωB97M-V": 11.7, "PBE0-D3(BJ)": 12.2, "r²SCAN-D4": 11.9, "LC-ωPBE-D3(BJ)": 12.4, "CCSD(T)": 12.1}, "agreement": "The 5 methods agree in sign, and span 0.7, or 6% of ωB97M-V's value. They share the structures and the model of the water, whose errors aren't in that spread.", "in_another_continuum": {"ωB97M-V in C-PCM": 14.0}}], "free_energy's_parts_kJ_per_mol": {"ωB97M-V energy in a vacuum": -109.0, "ωB97M-V SMD solvation": 56.4, "B3LYP-D4 nuclear motion, with spin and symmetry": -14.2, "total with no outer waters": -66.8, "ωB97M-V change to the model with outer waters": 23.4, "total with 12 outer waters": -43.4}, "species": [{"species": "[B(OH)₄]⁻", "spin": "singlet", "coordination_number": 4, "shape": "tetrahedral", "bonds_to_the_centre": [{"donor": "OH", "B3LYP-D4_lengths_Å": [1.48, 1.48, 1.48, 1.48], "ωB97M-V_bond_orders": [0.77, 0.77, 0.77, 0.77]}], "ωB97M-V_charges_e": {"B": 0.91, "OH, on average": -0.48}, "most_positive_proton": {"on": "O", "ωB97M-V_charge_e": 0.384, "B3LYP-D4_bond_length_Å": 0.967}, "ωB97M-V_levels_eV": {"highest filled": -10.084, "lowest empty": 0.796}, "ωB97M-V_dipole_D": 0.01, "ωB97M-V_SMD_solvation_energy_kJ_per_mol": -315.7, "CCSD_T1_diagnostic": 0.0123, "B3LYP-D4_zero_point_energy_kJ_per_mol": 156.0, "B3LYP-D4_symmetric_stretch_of_the_bonds_to_the_centre_cm⁻¹": 734, "symmetry_number": 12, "searched": {"relaxations by the learned potential": 264, "constitutions ranked by DFT": 6, "forms that DFT began to relax": 6}, "other_forms": [{"form": "[BO(OH)₂]⁻", "spin": "singlet", "shape": "trigonal planar", "donors": {"O": 1, "OH": 2}, "free_energy_above_it_with_no_outer_waters_kJ_per_mol": {"ωB97M-V": 9.2, "PBE0-D3(BJ)": 8.3, "r²SCAN-D4": 9.7, "LC-ωPBE-D3(BJ)": 10.6}}], "its_clusters_with_outer_waters": [{"hydrogen_bonds_given_to_the_outer_waters": 3, "hydrogen_bonds_taken_from_them": 6, "ωB97M-V_charge_on_them_e": -0.33, "B3LYP-D4_bonds_to_the_centre_Å": {"OH": [1.469, 1.471, 1.481, 1.496]}, "ωB97M-V_chemical_potential_less_that_with_no_outer_waters_kJ_per_mol": -11.4}, {"hydrogen_bonds_given_to_the_outer_waters": 3, "hydrogen_bonds_taken_from_them": 7, "ωB97M-V_charge_on_them_e": -0.38, "B3LYP-D4_bonds_to_the_centre_Å": {"OH": [1.473, 1.48, 1.481, 1.485]}, "ωB97M-V_chemical_potential_less_that_with_no_outer_waters_kJ_per_mol": -9.9}, {"hydrogen_bonds_given_to_the_outer_waters": 4, "hydrogen_bonds_taken_from_them": 7, "ωB97M-V_charge_on_them_e": -0.36, "B3LYP-D4_bonds_to_the_centre_Å": {"OH": [1.469, 1.482, 1.483, 1.484]}, "ωB97M-V_chemical_potential_less_that_with_no_outer_waters_kJ_per_mol": -12.1}]}, {"species": "C₃H₄O₄", "spin": "singlet", "the_ligands'_movable_protons_are_on": {"carboxyl O": 2}, "most_positive_proton": {"on": "O", "ωB97M-V_charge_e": 0.434, "B3LYP-D4_bond_length_Å": 0.977}, "ωB97M-V_most_negative_donor's_charge_e": -0.59, "ωB97M-V_levels_eV": {"highest filled": -10.992, "lowest empty": 0.852}, "ωB97M-V_dipole_D": 4.01, "ωB97M-V_SMD_solvation_energy_kJ_per_mol": -56.5, "CCSD_T1_diagnostic": 0.0157, "B3LYP-D4_zero_point_energy_kJ_per_mol": 200.4, "symmetry_number": 1, "searched": {"relaxations by the learned potential": 352, "constitutions ranked by DFT": 2, "forms that DFT began to relax": 8}, "other_forms": [{"form": "C₃H₄O₄", "spin": "singlet", "the_ligands'_movable_protons_are_on": {"carboxyl O": 2}, "conformation": "closed by a hydrogen bond from an acidic OH to another of its oxygens", "free_energy_above_it_with_no_outer_waters_kJ_per_mol": {"ωB97M-V": -3.6, "PBE0-D3(BJ)": -7.9, "r²SCAN-D4": -8.0, "LC-ωPBE-D3(BJ)": -5.3}}], "forms_compared_with_outer_waters": {"about": "Each is from its own search, and as DFT left it. Their free energies are by ωB97M-V and the learned potential's vibrations, and are unsure by about 10 kJ/mol. ", "forms": [{"form": "C₃H₄O₄", "spin": "singlet", "the_ligands'_movable_protons_are_on": {"carboxyl O": 2}, "free_energy_kJ_per_mol": 0}, {"form": "C₃H₄O₄", "spin": "singlet", "the_ligands'_movable_protons_are_on": {"carboxyl O": 2}, "conformation": "closed by a hydrogen bond from an acidic OH to another of its oxygens", "free_energy_kJ_per_mol": 7}]}, "its_clusters_with_outer_waters": [{"hydrogen_bonds_given_to_the_outer_waters": 2, "hydrogen_bonds_taken_from_them": 4, "ωB97M-V_charge_on_them_e": 0.11, "ωB97M-V_chemical_potential_less_that_with_no_outer_waters_kJ_per_mol": 4.6}, {"hydrogen_bonds_given_to_the_outer_waters": 2, "hydrogen_bonds_taken_from_them": 5, "ωB97M-V_charge_on_them_e": 0.05, "ωB97M-V_chemical_potential_less_that_with_no_outer_waters_kJ_per_mol": -3.6}, {"hydrogen_bonds_given_to_the_outer_waters": 2, "hydrogen_bonds_taken_from_them": 3, "ωB97M-V_charge_on_them_e": 0.13, "ωB97M-V_chemical_potential_less_that_with_no_outer_waters_kJ_per_mol": 4.9}]}, {"species": "[B(C₃H₂O₄)(OH)₂]⁻", "spin": "singlet", "coordination_number": 4, "shape": "tetrahedral", "bonds_to_the_centre": [{"donor": "carboxyl O of C₃H₂O₄", "B3LYP-D4_lengths_Å": [1.517, 1.534], "ωB97M-V_bond_orders": [0.65, 0.63]}, {"donor": "OH", "B3LYP-D4_lengths_Å": [1.427, 1.434], "ωB97M-V_bond_orders": [0.86, 0.85]}], "ωB97M-V_charges_e": {"B": 0.91, "C₃H₂O₄": -1.09, "OH, on average": -0.41}, "most_positive_proton": {"on": "O", "ωB97M-V_charge_e": 0.4, "B3LYP-D4_bond_length_Å": 0.967}, "ωB97M-V_levels_eV": {"highest filled": -10.155, "lowest empty": 0.773}, "ωB97M-V_dipole_D": 1.88, "ωB97M-V_SMD_solvation_energy_kJ_per_mol": -254.2, "CCSD_T1_diagnostic": 0.0154, "B3LYP-D4_zero_point_energy_kJ_per_mol": 231.6, "symmetry_number": 2, "searched": {"relaxations by the learned potential": 220, "constitutions ranked by DFT": 11, "forms that DFT began to relax": 5}, "B3LYP-D4_harmonic_wavenumbers_cm⁻¹": "96 100 104 223 260 344 350 374 405 443 460 492 571 620 631 644 815 849 910 969 982 992 1013 1103 1169 1172 1291 1323 1369 1393 1685 1723 3051 3162 3816 3822", "B3LYP-D4_atoms_Å": "B 0.000 0.000 0.000; O -0.008 1.162 0.974; C -0.031 0.994 2.273; O 0.048 1.943 3.045; C -0.151 -0.432 2.770; C -0.967 -1.336 1.868; O -0.922 -1.077 0.587; O -1.629 -2.266 2.317; H -0.546 -0.450 3.792; H 0.872 -0.848 2.799; O -0.537 0.407 -1.258; O 1.352 -0.468 -0.090; H -1.471 0.651 -1.194; H 1.440 -1.162 -0.758", "its_clusters_with_outer_waters": [{"hydrogen_bonds_given_to_the_outer_waters": 2, "hydrogen_bonds_taken_from_them": 6, "ωB97M-V_charge_on_them_e": -0.22, "B3LYP-D4_bonds_to_the_centre_Å": {"carboxyl O of C₃H₂O₄": [1.517, 1.538], "OH": [1.419, 1.436]}, "ωB97M-V_chemical_potential_less_that_with_no_outer_waters_kJ_per_mol": -3.9}], "the_first_cluster's_B3LYP-D4_atoms_Å": "B 0.000 0.000 0.000; O 0.131 1.355 0.668; C 0.415 1.518 1.922; O 0.554 2.650 2.395; C 0.585 0.272 2.756; C -0.293 -0.875 2.310; O -0.587 -0.957 1.051; O -0.700 -1.718 3.119; H 0.431 0.487 3.818; H 1.631 -0.059 2.627; O -0.954 0.116 -1.067; O 1.299 -0.405 -0.402; H -1.898 0.150 -0.768; H 1.297 -1.279 -0.850; O -4.226 -0.715 1.964; H -3.807 -1.596 2.093; H -3.615 -0.069 2.402; O -0.902 4.307 0.511; H -0.295 3.825 1.110; H -0.896 3.783 -0.325; O -3.256 3.550 1.684; H -3.519 4.251 2.299; H -2.426 3.883 1.254; O -0.907 -1.752 -3.034; H -0.965 -1.054 -2.330; H -1.741 -2.242 -2.973; O -2.922 -3.170 2.379; H -2.062 -2.740 2.598; H -2.762 -3.628 1.540; O -0.943 2.814 -1.868; H -1.767 2.949 -2.360; H -0.940 1.856 -1.636; O -0.782 -1.131 5.819; H -0.728 -1.388 4.869; H -1.422 -1.746 6.210; O 1.257 -2.862 -1.772; H 0.446 -2.602 -2.274; H 0.972 -3.583 -1.190; O -2.512 1.163 2.885; H -2.284 1.306 3.834; H -2.777 2.040 2.526; O -1.776 1.457 5.538; H -1.427 0.551 5.704; H -0.976 2.027 5.460; O -3.608 0.250 -0.494; H -3.877 -0.161 0.370; H -4.093 -0.242 -1.172; O 0.487 3.027 5.128; H 0.338 3.974 5.271; H 0.559 2.924 4.149"}], "run_times": ["a search by a learned potential (OrbMol-v2, with a cheap continuum), with single points by B3LYP-D4 in C-PCM water in PySCF, 3 runs (3 to 11 atoms): 18 to 197 s each on 8 vCPUs (AMD EPYC).", "relaxation of the likeliest forms by B3LYP-D4 in C-PCM water, in PySCF, 4 runs (3 to 11 atoms): 17 to 144 s each on 4 vCPUs (AMD EPYC).", "a search by a learned potential (OrbMol-v2, with a cheap continuum), with single points and forces by B3LYP-D4 in C-PCM water in PySCF, 2 runs (9 to 11 atoms): 67 to 156 s each on 8 vCPUs (AMD EPYC).", "vibrations by B3LYP-D4 in C-PCM water, in PySCF, 5 runs (3 to 11 atoms): 5 to 209 s each on 4 vCPUs (AMD EPYC).", "def2-TZVPD single points in PySCF, in four functionals in SMD water, and in ωB97M-V also in C-PCM and a vacuum, 13 runs (3 to 17 atoms): 11 to 399 s each on 4 vCPUs (AMD EPYC, Intel Xeon).", "a search of outer waters by a learned potential (OrbMol-v2, with a cheap continuum), 10 runs (45 to 50 atoms): 768 to 1,184 s each on 32 vCPUs (AMD EPYC).", "relaxation with outer waters by B3LYP-D4 in C-PCM water, in PySCF, 10 runs (45 to 50 atoms): 331 to 632 s each on 16 vCPUs (AMD EPYC, Intel Xeon).", "vibrations with outer waters by B3LYP-D4 in C-PCM water, in PySCF, 8 runs (45 to 50 atoms): 1,302 to 2,318 s each on 32 vCPUs (AMD EPYC, Intel Xeon).", "def2-TZVPD single points in PySCF, in three functionals in SMD water, 10 runs (45 to 50 atoms): 496 to 1,102 s each on 16 vCPUs (AMD EPYC, Intel Xeon).", "a search by a learned potential (OrbMol-v2, with a cheap continuum), with single points and forces by B3LYP-D4 in C-PCM water in PySCF (17 atoms): 204 s on 16 vCPUs (Intel Xeon).", "relaxation of the likeliest forms by B3LYP-D4 in C-PCM water, in PySCF (17 atoms): 232 s on 8 vCPUs (AMD EPYC).", "vibrations by B3LYP-D4 in C-PCM water, in PySCF (14 atoms): 164 s on 16 vCPUs (AMD EPYC)."]}